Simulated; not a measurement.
{"formula": "BaMg4In2", "space_group": "P4_2/mnm", "property": "Bader charges", "method": {"name": "r²SCAN, with Bader's analysis of the density", "program": "our DFT code", "known_error": "In our tests on over 100 crystals, our DFT code's and VASP's mean charges of an element differed by 0.01 e in the median, and by about 0.3 e at most, in perchlorates, where our DFT code's match a calculation with all the electrons."}, "notes": ["A Bader charge is not an oxidation state: in a salt it's usually smaller, and in an alloy it also counts how the atoms share the space.", "Our own script averages the atoms' charges, and gives any maximum of the density on a bond between two like atoms of a non-metal or metalloid to those atoms.", "Electrons between the atoms, as in an electride, count as an atom's unless the density has a maximum there."], "caution": "The crystal's structure or ground state is in some doubt; see the notes after the results.", "structure": {"cell": {"a": 8.968, "c": 4.807}, "sites": [["Ba", "2a", 0, 0, 0], ["Mg", "8i", 0.1555, 0.5904, 0], ["In", "4f", 0.2827, 0.2827, 0]], "relaxed_in": "r²SCAN", "starting_structure": "a calculated one from the Alexandria database"}, "values": {"mean_charges_e": {"Ba": 1.16, "Mg": 1.04, "In": -2.67}, "mean_basin_volumes_Å3": {"Ba": 30.1, "Mg": 13.3, "In": 55.0}}, "ground_state": {"method": "r²SCAN", "program": "our DFT code", "energy_above_hull_meV_per_atom": 37, "magnetic_order": "none"}, "notes_on_the_results": {"notes": ["The remaining notes are on the crystal's structure and ground state.", "Another structure of this formula, one from Alexandria in space group R-3m, lies 18 meV per atom below the crystal."]}, "run_times": {"this_property": ["Our DFT code, r²SCAN single point with Bader charges (14 atoms, 250 k-points): 71 s on 4 vCPUs (Intel Xeon)."]}}